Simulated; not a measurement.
{"formula": "CuZn2F6", "space_group": "P4_2/mnm", "property": "magnetic ground state among collinear orders", "method": {"name": "r²SCAN+U (U = 3 eV on Cu)", "program": "dft", "known_error": "It can choose the wrong order, or give one to a crystal that really has none, and on three antiferromagnets of divalent Cu in our tests, r²SCAN with a U made the strongest coupling 1.3 to 1.9 times the measured one. Its competing phases and elements may have used one too. Put on one zero, their energies agreed within 0.13 meV per atom in nine of ten, but about one magnetic run in fifty ended in another state."}, "notes": ["The moments are spins alone, and a site's is that within a sphere whose radius is about 0.4 of its atom's shortest bond.", "A label such as F1 counts that element's sites, in the structure's order.", "In our tests on five chlorides and bromides, the gap in r²SCAN with a U was up to 1.5 eV too narrow. We have tested no fluoride, whose gap may be several eV too narrow."], "caution": "Some of these results are doubtful; see the notes after them.", "values": {"magnetic_order": "antiferromagnetic", "kind_of_order_is_decided_in_this_method": true, "net_moment_μB_per_formula_unit": 0.0, "site_moments_μB": {"Cu": [0.82, -0.82], "F1": [0.04, -0.04]}, "list_of_orders": [{"order": "the ground state's order (spins opposed in half of the Cu–Cu pairs at 4.62 Å and half at 5.80 Å)", "energy_meV_per_magnetic_atom": -1.3}, {"order": "spins opposed in all of the Cu–Cu pairs at 4.62 Å and half at 5.80 Å", "energy_meV_per_magnetic_atom": -0.3}, {"order": "parallel spins", "energy_meV_per_magnetic_atom": 0}, {"order": "spins opposed in none of the Cu–Cu pairs at 4.62 Å and half at 5.80 Å", "energy_meV_per_magnetic_atom": 0.0}]}, "structure": {"cell": {"a": 4.622, "c": 9.585}, "sites": [["Cu", "2a", 0, 0, 0], ["Zn", "4e", 0, 0, 0.3326], ["F", "4f", 0.2944, 0.2944, 0], ["F", "8j", 0.3006, 0.3006, 0.3316]], "relaxed_in": "r²SCAN+U (U = 3 eV on Cu)", "starting_structure": "a calculated one from the Alexandria database"}, "ground_state": {"method": "r²SCAN+U", "program": "dft", "energy_above_hull_meV_per_atom": 12}, "notes_on_the_results": {"notes": ["By their coarse meshes of k-points, the list's energies can be several meV off.", "Spins are opposed in half of the Cu–Cu pairs at 4.62 Å and in half at 5.80 Å. The spins form (100) layers 2.3 Å apart, two up and two down.", "This is the lowest state found from six collinear starts. The list's distances and energies, per Cu, are from rougher runs with fewer k-points, on the structure relaxed from parallel spins. With the full k-points, and relaxed only where that promised a gain, this state lies 1.3 meV per Cu below parallel spins. Relaxing this order promised next to no gain, so its structure is the one to which the parallel start relaxed. The list leaves out further states, from +0.1 up.", "The electrons with a U may settle in several states, and this is the lowest that a search found in this cell."]}}